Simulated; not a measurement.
{"formula": "GeS2", "space_group": "P4_2/nmc", "property": "a calculation that gave no result", "of": {"calculation": "a search for hops in a learned potential", "settings": {"ion": "S", "by": "interstitial"}}, "method": {"name": "a search for hops in a learned potential, for the crystal as relaxed in r²SCAN+rVV10", "program": "UPET 0.3.1, and the DFT code"}, "notes": ["The remaining notes are on the crystal's structure and ground state.", "A real form can lie above another if it is made at high pressure or temperature. DFT can also misrank two forms, as r²SCAN puts rutile above anatase, and hcp Co above bcc.", "The gap in r²SCAN+rVV10 is typically 20 to 30% too narrow, by our tests."], "caution": "The crystal's structure or ground state is in some doubt; see the notes after the results.", "structure": {"origin_choice": 2, "cell": {"a": 3.476, "c": 11.006}, "sites": [["Ge", "2a", 0.75, 0.25, 0.75], ["S", "4d", 0.25, 0.25, 0.1221]], "relaxed_in": "r²SCAN+rVV10", "starting_structure": "a calculated one from the Materials Project"}, "ground_state": {"method": "r²SCAN+rVV10", "program": "dft", "energy_above_hull_meV_per_atom": 26, "magnetic_order": "none"}, "notes_on_the_results": {"notes": ["No barrier is given for interstitial S, since the search in the learned potential failed to reach the saddle of a hop that may decide the barrier, and a second search, in PET-OMat, gave no sound path either. So DFT had no sound path to calculate. The search ran in the learned potential PET-MAD, in a supercell of 54 atoms that repeats every 10.4 Å, with the crystal's lattice held. The interstitial and its saddles were then relaxed again in a cell of 216 atoms (18.4 Å), whose energies are given. The potential has no notion of charge. The interstitial can rest in several forms. Form A is a pair of S atoms 2.05 Å apart that share one S site. Form B, which is 0.02 eV lower, is a pair of S atoms 2.02 Å apart that share one S site. Form C, which is 0.70 eV higher, is at (0.11, 0.10, 0.02), with 1 S at 1.97 Å. Energies are counted from the interstitial's lowest form. The interstitial's lowest hops are one from form B to form A, in which the interstitial only turns in place, 2 atoms moving by 1.38 and 1.28 Å, with its saddle at 0.09 eV (0.30 in the smaller cell); one from form B to form B, in which 3 atoms move, but not in step, by 3.48, 1.02 and 1.02 Å, at 0.57 eV; one from form A to form C, in which 2 atoms move, but not in step, by 1.08 and 1.04 Å, at 0.78 eV in the smaller cell; one from form C to form C, of 1.06 Å along a, at 0.79 eV; one from form B to form C, in which 2 atoms move, but not in step, by 1.02 and 1.01 Å, at 0.79 eV in the smaller cell. A saddle that is given only for the smaller cell couldn't be followed into the larger. Of 40 candidate hops, 12 were followed to a saddle. As the potential relaxes them, without DFT, the hops that it followed to a saddle cross the crystal along a, or along a like direction in a separate row at 0.57 eV, which is at best an upper limit. That figure doesn't count as a value. Halfway along, and roughly relaxed by the potential in the smaller cell, one hop whose saddle wasn't reached lies at 0.33 eV. The search broke down there, so that is no result. The search was then repeated with PET-OMat as the potential. As the potential relaxes them, without DFT, the hops that it followed to a saddle cross the crystal along a, or along a like direction in a separate row at 0.69 eV, which fails a check and may be far off. That figure doesn't count as a value. Every barrier, place, length and energy here, but the perfect crystal's, comes from structures that the learned potential relaxed and DFT didn't. Fixed settings of the search for hops, unless a run says otherwise: BFGS relaxes the defect's forms to 0.015 eV/Å or for 150 steps, whichever comes first. Each hop is first relaxed halfway along, in up to 5 of the roomiest ways past the atoms in between. Only hops that may bear on a barrier, and a few more, get a band, by one of those ways. Another way gets one only if its middle lies below that band's top, so a lower way can be missed. A band starts with 5 to 9 images between its ends, and has springs of 1 eV/Å² and the improved tangent. FIRE moves it to 0.3 eV/Å or for 25 steps, and then, with its top image climbing and looser limits for the others, to 0.04 eV/Å or for 80 steps. A band that passes a resting place is split there. A top image that hasn't settled is then moved on its own, by BFGS. A hop is given up if its ends relax to other places, if over 0.12 eV/Å is left on its top image, or if an atom jumps over 2.2 Å between images. In a larger cell BFGS relaxes each form and saddle to 0.01 eV/Å or for 110 steps, with a saddle kept from moving along its unstable mode, or along its band if none is found. It counts as lost there if its fastest atom's distance to one of its 4 nearest neighbours changes by over 0.3 Å. Any band still running 120 minutes into the search is stopped, and so is any relaxation at 180 minutes. Fixed settings of the denser bands in PET-MAD: up to 12 hops that still have no saddle, and may decide the easiest path or the barrier that was asked for, get such bands from two starts, and keep the lower. Those have 7 to 35 images between their ends, whatever number the run has set, and springs of 5 eV/Å². FIRE moves them whole for up to 250 steps, and only then do their top images climb, by BFGS. They are given up 220 minutes into the search, and in this potential the search's other two limits on time are 180 minutes longer than usual. Within one search, any second potential only recalculates the energies, with no atom moved, and its figures aren't given here.", "The remaining notes are on the crystal's structure and ground state.", "The crystal lies 26 meV per atom above another structure of this formula, a measured one (COD 1528803) in space group I-42d, whose strongest bonds, judged by their lengths, form a three-dimensional network."]}, "run_times": {"this_calculation": ["The learned potential PET-MAD, relaxations and nudged elastic bands for an interstitial's hops, then single points of the smaller cell in PET-OMat (55 atoms, at least 12 paths, minima and saddles relaxed again with 217 atoms): 41 min on 16 vCPUs (AMD EPYC).", "The learned potential PET-OMat, relaxations and nudged elastic bands for an interstitial's hops, then single points of the smaller cell in PET-MAD (55 atoms, at least 10 paths, minima and saddles relaxed again with 217 atoms): 82 min on 16 vCPUs (AMD EPYC).", "Together these used 33 vCPU-hours."]}}